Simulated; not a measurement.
{"formula": "Mn3PdN", "space_group": "Pm-3m", "property": "altermagnetism and spin splitting", "method": {"name": "r²SCAN", "program": "dft", "known_error": "Its classing of a given order agreed with a second analysis for all 137 antiferromagnets in our tests, so it is as sure as the calculated order and structure."}, "notes": ["The remaining notes are on the crystal's structure and ground state.", "r²SCAN can give a metal moments that are too large, or that the real one lacks, and can choose the wrong order.", "r²SCAN's large moments on Mn made several metals' volumes over 5% too large in our tests."], "caution": "The crystal's structure or ground state is in some doubt; see the notes after the results.", "structure": {"cell": {"a": 3.979}, "sites": [["Mn", "3c", 0, 0.5, 0.5], ["Pd", "1a", 0, 0, 0], ["N", "1b", 0.5, 0.5, 0.5]], "relaxed_in": "r²SCAN", "starting_structure": "a measured one from the Crystallography Open Database"}, "values": {"is_altermagnet": false, "largest_spin_moment_within_a_sphere_μB": 3.32}, "ground_state": {"method": "r²SCAN", "program": "dft", "energy_above_hull_meV_per_atom": 0, "magnetic_order": "antiferromagnetic"}, "notes_on_the_results": {"notes": ["In the calculated order, spins are opposed in 2/3 of the Mn–Mn pairs at 2.81 Å and in 1/3 at 3.98 Å. The real crystal's pattern can be another.", "It isn't an altermagnet, since a translation takes one spin's atoms to the other's, which makes the two spins' bands the same at every k-point. None of the orders that were searched is one.", "The remaining notes are on the crystal's structure and ground state.", "In its magnetic order, a distortion strains the crystal by up to 1.2% and shifts atoms by up to 0.05 Å, which is averaged out in the structure that is given."]}}